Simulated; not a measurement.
{"formula": "AgMnO4", "space_group": "P2_1/c", "property": "point defect", "of": {"defect": "N on O's site", "site": ["O", "4e", 0.4212, 0.6152, 0.8369]}, "method": {"name": "HSE06 supercell at one k-point, with the atoms held where r²SCAN left them after a search in PBEsol, and corrected for its size", "program": "VASP 6.6.1, with our DFT code for the band gap and the permittivities, and pydefect 0.10.1 for the correction", "known_error": "Only two deep acceptors' levels were checked, which were 0.06 and 0.13 eV deeper than measured."}, "notes": ["The remaining notes are on the crystal's structure and ground state.", "r²SCAN puts Cu's and Ag's filled d levels too high, so such a compound's gap is typically 0.8 to 1.5 eV too narrow, and can close."], "caution": "Some of these results are doubtful; see the notes after them.", "structure": {"cell": {"a": 5.568, "b": 8.269, "c": 8.687, "beta": 126.11}, "sites": [["Ag", "4e", 0.0986, 0.0395, 0.343], ["Mn", "4e", 0.3915, 0.6884, 0.6532], ["O", "4e", 0.1973, 0.646, 0.0892], ["O", "4e", 0.23, 0.5612, 0.4826], ["O", "4e", 0.2818, 0.2264, 0.788], ["O", "4e", 0.4212, 0.6152, 0.8369]], "relaxed_in": "r²SCAN", "starting_structure": "a measured one from the Crystallography Open Database"}, "values": {"stable_charges": null, "transition_levels": null}, "ground_state": {"method": "r²SCAN", "program": "our DFT code", "energy_above_hull_meV_per_atom": 75, "magnetic_order": "none"}, "notes_on_the_results": {"notes": ["Charges from +3 to −1 were calculated, in a supercell of 96 atoms whose images lie 11.1 Å apart. There, at one mean-value k-point, away from Γ, VASP relaxed 20 defect structures with PBEsol, and then, with r²SCAN, the best at each charge that the defect held. A relaxation stops, often at its first step in the second functional, once it is predicted to gain under 4 meV more in the first or 8 meV in the second, and that gain is counted. One that runs out of steps may have up to 50 meV left. The size correction (after Kumagai and Oba) uses a static permittivity of 9.5 to 12.7 by axis. Of three sites it is on the one that is lowest at a charge of −1, by 0.00 and 0.18 eV in PBEsol. Its other charges were started only there, and on another site its levels may differ. Of the four sites that O has, only three were calculated.", "VASP then ran HSE06 on five of the defect's structures and on the perfect cell, with the atoms held. Those are the states that were stable in r²SCAN or might become so, and the hybrid hasn't tested any other charge. The valence-band top is the perfect cell's highest level, moved by r²SCAN's step from its k-point to the true top, and the gap of 1.4 eV is HSE06's by our DFT code.", "Its levels in HSE06 aren't settled, since not every run finished soundly.", "Counting from the valence-band top, the study from r²SCAN's energies, in the same gap, has (+2/+1) at 0.54 eV; (+1/−1) at 0.97 eV.", "These further numbers aren't settled. By HSE06's own states, at +2, +1 and −1, (+2/+1) lies 0.56 eV above the valence-band top, and (+1/−1) lies 0.15 eV below the conduction-band bottom.", "Another form of this crystal is 5 meV per atom lower, so this one may be unstable to a distortion that this supercell can't hold."]}, "run_times": {"this_property": ["Our DFT code, r²SCAN single point (24 atoms, 36 k-points): 14 s on 4 vCPUs (Intel Xeon 6975P-C).", "Our DFT code, HSE06 single point with band energies (24 atoms, 54 k-points, bands at 2 k-points): 3.3 min on 16 vCPUs (AMD EPYC).", "Our DFT code, r²SCAN single point with band energies (24 atoms, 60 k-points, bands at 4 k-points): 20 s on 16 vCPUs (Intel Xeon).", "Our DFT code, r²SCAN DFPT Γ-point phonons, permittivity and Born charges with their ground state (24 atoms, 120 k-points, further k-points of its own for the field's response): 10 min on 16 vCPUs (Intel Xeon).", "pydefect, finite-size charge corrections, 28 runs: 1 to 4 s each on 4 vCPUs, summing to 71 s.", "Its runs, timed or not, include those on the perfect crystal, and the semilocal search for the defect's structures."]}}